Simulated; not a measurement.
{"formula": "CuNi(CN)4", "space_group": "Cmcm", "property": "lattice thermal conductivity", "of": {"temperature_K": 300}, "method": {"name": "the phonons' Boltzmann equation with three-phonon, four-phonon and isotope scattering but none by spins, and wave-like tunnelling between branches, on forces from r²SCAN+rVV10", "program": "The DFT code, phono3py 4.13 and FourPhonon 1.3, with our own scripts for the force constants", "known_error": "In our tests near 300 K, some in PBEsol, crystals that were too anharmonic for this method or had imaginary modes came out at 0.3 to 4 times the measured value."}, "notes": ["The crystal is taken as perfectly ordered, and any mixing of its elements on one kind of site, as in a solid solution, would usually lower the conductivity, and greatly if their masses differ widely.", "An element's sites are numbered in the order in which the structure lists them.", "Wavevectors q are in the reciprocal axes of the conventional cell.", "The remaining notes are on the crystal's structure and ground state.", "Without a U, the gap in r²SCAN+rVV10 of a compound with moments on an open d shell can be several times too narrow.", "r²SCAN+rVV10 can choose the wrong magnetic order, or give one to a crystal that really has none."], "caution": "Some of these results are doubtful; see the notes after them.", "values": {"conductivity_W_per_m_K": null}, "structure": {"cell": {"a": 9.813, "b": 9.863, "c": 5.981}, "sites": [["Cu", "4c", 0, 0.1126, 0.25], ["Ni", "4c", 0, 0.612, 0.25], ["C", "4c", 0, 0.4266, 0.25], ["C", "4c", 0, 0.7977, 0.25], ["C", "8g", 0.1867, 0.6124, 0.25], ["N", "4c", 0, 0.3091, 0.25], ["N", "4c", 0, 0.9154, 0.25], ["N", "8g", 0.1954, 0.1127, 0.25]], "relaxed_in": "r²SCAN+rVV10", "starting_structure": "a calculated one from the Materials Cloud three-dimensional crystals database, as copied in the data set Massive Atomic Diversity"}, "ground_state": {"method": "r²SCAN+rVV10", "program": "dft", "energy_above_hull_meV_per_atom": 406, "magnetic_order": "antiferromagnetic"}, "notes_on_the_results": {"notes": ["The conductivity isn't settled, since the calculation gives its phonons a mean width of 30.0% of their frequencies, counting none as over 100%, which is too wide for the method, whose limit is 8%. That width may be the method's error, since the crystal has stiff bonds, with phonons up to 2261 cm⁻¹, and where such bonds swing, as in a molecular ion, this method can overstate four-phonon scattering. Without four-phonon scattering, whose calculated rates are unsure once they are so high, the mean width would be 3.9%. The fitted force constants give no imaginary phonon.", "Much of the heat would pass by tunnelling between modes, which this method overestimates in a crystal of weakly bound layers, chains or molecules. The solution itself came to 1.73 W/(m K), as a mean over directions. That and the figures below may be far off, and count as no values. In our tests, crystals that were too anharmonic mostly came out at 0.4 to 0.9 times their measured conductivities, but CuI at 4 times. The force constants were fitted to the forces in 36 randomly displaced supercells, with Born charges found by perturbation theory with PBEsol+U, on the crystal as relaxed in that, with a U of 7 eV on Cu and 6.2 eV on Ni.", "By direction, the solution came to 2.62 W/(m K) along a, 2.40 along b and 0.18 along c. Across weak bonds the value is the least sure: in three layered crystals, other random supercells moved it by 11 to 24%, and the ratio of the best direction to the worst by up to 37%.", "The forces are those of the antiferromagnetic state that was calculated, at 0 K. Its spins then have less symmetry than the crystal, so the fit averages the force constants over their domains, and misses the harmonic forces by 1.5%. Heat that the spins carry is left out, and so is their scattering of phonons. That scattering would lower the lattice's part, above all where the spins are disordered. In our test at 300 K, MnF₂, MnO and MnTe, and NiO and Fe₂O₃ with a U, came out at 0.7 to 1.4 times their measured conductivities, but Cr₂O₃ at 3.4 times.", "The heat capacity is 2.02 MJ/(m³ K). In displacements as large as classical thermal motion's, the cubic forces are 16% of the harmonic ones. The strongest bonds set that figure, which says little of a loosely held atom. Over all the modes, most of which carry little heat, the phonons' widths are on average 30.0% of their frequencies, and would be 3.9% without four-phonon scattering. Four-phonon collisions make 59% of the scattering of those that carry the heat.", "Half of the heat is carried by phonons below 141 cm⁻¹, and nine tenths below 271, in a spectrum that reaches 2261 and whose widest gap runs from 601 to 2199. Half is carried by free paths of over 1.5 nm, in modes that hold 5.4% of the heat capacity. Half is carried by phonons that are faster than 6.1 km/s, and half by those that live longer than 0.32 ps. These medians follow whichever modes still carry the heat, so more scattering can raise them. Those figures are of the mean over directions. In the worst one, half of the heat is carried by modes that hold 0.30% of the heat capacity, and the carriers' velocities have a median component that way of 1.7 km/s, and their lifetimes a median of 0.91 ps. In the best, those are 2.1%, 5.9 km/s and 0.30 ps.", "By frequency, in steps of 100 cm⁻¹ from zero, the shares of the heat are 41, 30, 21, 1, 1 and 6%. By branch, counted from the lowest at each wavevector, the first 6 carry 5, 3, 3, 1, 7 and 10%, and the other 54 together 71%.", "These are the 8 modes with the largest shares of the heat on this mesh of 350 wavevectors, each with its number of equivalent wavevectors, its frequency, speed and lifetime, and their joint share: branch 6 at q = (2/5, 1/5, 2/7), ×8, 79 cm⁻¹, 7.1 km/s, 1.1 ps, 1.8%; branch 6 at q = (1/5, 2/5, 2/7), ×8, 82 cm⁻¹, 7.5 km/s, 0.78 ps, 1.5%; branch 1 at q = (1/5, 0, 1/7), ×4, 17 cm⁻¹, 2.3 km/s, 10 ps, 1.4%; branch 7 at q = (1/5, 1/5, 1/7), ×8, 84 cm⁻¹, 8.2 km/s, 0.47 ps, 1.4%; branch 7 at q = (1/5, 1/5, 3/7), ×8, 85 cm⁻¹, 7.7 km/s, 0.58 ps, 1.1%; branch 3 at q = (0, 0, 1/7), ×2, 23 cm⁻¹, 2.6 km/s, 10 ps, 1.1%; branch 5 at q = (2/5, 1/5, 2/7), ×8, 76 cm⁻¹, 7.8 km/s, 0.53 ps, 1.1%; branch 8 at q = (1/5, 0, 0), ×2, 79 cm⁻¹, 8.1 km/s, 1.5 ps, 0.8%. The modes nearest Γ also stand for the longer waves that the mesh misses, so their shares, and those of the lowest frequencies, depend on the mesh. The four-phonon rates are sampled at random, so the lifetime and share of a mode that is scattered mostly that way can be far off.", "It would be the same with one isotope of each element, and the same by relaxation times, which treat every collision as resisting the flow. Tunnelling between modes gives 38% of it, or 0.65 W/(m K), which is left out of the shares of the heat above. In grains of 100 nm, whose walls scatter every phonon, it is 1.70 W/(m K), or 98% as much. That includes 0.65 W/(m K) of tunnelling, which was calculated again with the walls' scattering added to the modes' widths. Of the heat in those grains, tunnelling aside, half is carried below 142 cm⁻¹ and nine tenths below 271, and the lowest three branches carry 10%. With tunnelling, the conductivity within such a grain is 2.57 W/(m K) along a, 2.37 along b and 0.17 along c. Tunnelling isn't calculated again for the mean value with one isotope of each element, but is held at 0.65 W/(m K). No value is given without four-phonon scattering, since it came out over three times as high or unphysical, as can happen where a mode has almost no three-phonon decay on the mesh.", "By the fitted force constants, the lowest optical mode at Γ is 30 cm⁻¹, moving the atoms mostly along b, with 28% of its kinetic energy on Cu, 27% on Ni, 24% on N (12% on N3) and 21% on C (10% on C3); and the lowest mode of the waves that double the cell, at q = (0, 0, 1/2), is 19 cm⁻¹, moving the atoms mostly along b, with 28% of its kinetic energy on Cu, 26% on Ni, 25% on N (12% on N3) and 21% on C (10% on C3). Under 40 cm⁻¹ the fit can be off by tens of cm⁻¹, and can hide a weak instability. A mode can be low because its atoms are heavy, so these shares needn't show which atom is held most loosely.", "At 300 K its phonons are strongly damped. Heat then also shifts their frequencies, which is left out, and can change the value by a third or more. The widths and the four-phonon share may be too high, and the conductivity too low, since the crystal has stiff bonds, with phonons up to 2261 cm⁻¹, and where such bonds swing, as in a molecular ion, this method can overstate four-phonon scattering.", "In its harmonic spectrum, by frozen waves, a mode at Γ or on the zone's boundary is too soft, beside the calculation's noise, to be sure of its frequency or that it's real."]}, "run_times": {"this_property": ["Drawing of randomly displaced supercells: 4 s on 4 vCPUs (AMD EPYC).", "r²SCAN+rVV10 single point, 40 runs (spin-polarised): from 46 s (120 atoms, 2×2×2 k-mesh) to 4.1 min (200 atoms, 2×2×2 k-mesh) on 16 vCPUs, summing to 62 min.", "PBEsol+U single point, 2 runs (40 atoms, 18 k-points, spin-polarised): 13 s each on 16 vCPUs (AMD EPYC).", "PBEsol+U search for the lowest filling of the orbitals (40 atoms, 9 k-points, spin-polarised, light settings): 23 s on 4 vCPUs (AMD EPYC).", "PBEsol+U relaxation, 3 runs (40 atoms, spin-polarised): from 17 s (18 k-points, 2 steps) to 61 s (18 k-points, 11 steps) on 16 vCPUs (AMD EPYC), summing to 2.0 min.", "PBEsol+U single point with band energies, 3 runs (40 atoms, 64 k-points, spin-polarised): from 64 s (bands at 44 k-points) to 71 s (bands at 58 k-points) on 16 vCPUs (AMD EPYC), summing to 3.4 min.", "PBEsol+U DFPT permittivity and Born charges with their ground state (40 atoms, 24 k-points, further k-points of its own for the field's response, spin-polarised): 2.3 min on 16 vCPUs (AMD EPYC).", "phono3py and FourPhonon, phonon Boltzmann transport with three-phonon scattering and randomly sampled four-phonon processes, after a fit of force constants to given forces (20 atoms, 350 three-phonon q-points): 3.1 min on 16 vCPUs (AMD EPYC).", "Together these used 20 vCPU-hours."]}}